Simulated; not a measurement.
{"formula": "CsPbVI6", "space_group": "P1", "property": "magnetic ground state among collinear orders", "method": {"name": "r²SCAN+U+rVV10 (U = 1 eV on V)", "program": "dft", "known_error": "On oxides and halides with a U in our tests, it told rightly whether a magnet has a net moment or is an antiferromagnet in 158 of 184, missed measured ordered moments by 0.3 μB on average, and gave an order to 10 of 11 that really have none. Its competing phases and elements may have used any of our builds. Put on one zero, their energies agreed within 0.13 meV per atom in nine of ten, but about one magnetic run in fifty ended in another state."}, "notes": ["The moments are spins alone, and a site's is that within a sphere whose radius is about 0.4 of its atom's shortest bond.", "A label such as I1 counts that element's sites, in the structure's order.", "The values with spin–orbit coupling rest on a further run, with no atom moved and the spins started along c. All the others leave it out.", "In our tests on five chlorides and bromides, the gap in r²SCAN with a U was up to 1.5 eV too narrow.", "With spin–orbit coupling a gap in r²SCAN+U+rVV10 is usually too narrow, so it needn't be nearer the real one than the gap without.", "With a U, an order of the d orbitals can distort a crystal far more than it really does."], "caution": "Some of these results are doubtful; see the notes after them.", "structure": {"cell": {"a": 6.795, "b": 7.837, "c": 7.853, "alpha": 60.11, "beta": 89.5, "gamma": 89.88}, "sites": [["Cs", "1a", 0, 0, 0], ["Pb", "1a", 0.6681, 0.3322, 0.3329], ["V", "1a", 0.7278, 0.6636, 0.6663], ["I", "1a", 0.5052, 0.3389, 0.9139], ["I", "1a", 0.5049, 0.9169, 0.743], ["I", "1a", 0.5061, 0.7459, 0.3382], ["I", "1a", 0.9801, 0.4672, 0.536], ["I", "1a", 0.9804, 0.5382, 0.9906], ["I", "1a", 0.9807, 0.9916, 0.47]], "relaxed_in": "r²SCAN+U+rVV10 (U = 1 eV on V)", "starting_structure": "a calculated one from the Alexandria database"}, "values": {"magnetic_order": "ferromagnetic", "kind_of_order_is_decided_in_this_method": false, "net_moment_μB_per_formula_unit": 2.0, "magnetisation_T": 0.064, "site_moments_μB": {"V": 2.0, "I1": -0.03}, "with_spin_orbit": {"sizes_of_spin_moments_μB": {"V": 2.01}, "net_spin_moment_μB_per_formula_unit": 2.01}, "without_it_on_the_same_k_points": {"sizes_of_spin_moments_μB": {"V": 2.0}, "net_spin_moment_μB_per_formula_unit": 2.0}, "list_of_orders": [{"order": "spins opposed in all of the V–V pairs at 6.80 Å, none at 7.84 Å and none at 7.85 Å", "energy_meV_per_magnetic_atom": -0.3}, {"order": "spins opposed in all of the V–V pairs at 6.80 Å, all at 7.84 Å and all at 7.85 Å", "energy_meV_per_magnetic_atom": -0.2}, {"order": "parallel spins", "energy_meV_per_magnetic_atom": 0}, {"order": "spins opposed in none of the V–V pairs at 6.80 Å, all at 7.84 Å and all at 7.85 Å", "energy_meV_per_magnetic_atom": 0.2}]}, "ground_state": {"method": "r²SCAN+U+rVV10", "program": "dft", "energy_above_hull_meV_per_atom": 56}, "notes_on_the_results": {"notes": ["By their coarse meshes of k-points, the list's energies can be several meV off.", "The lowest orders that were compared lie within 1 meV per magnetic atom of each other, so in this method the crystal would order only below about 10 K, if at all, unless other pairs of spins couple more strongly.", "The crystal's relaxation moved far from the starting structure.", "The crystal's relaxation began in space group P312 with 9 atoms in the primitive cell, and didn't keep that symmetry.", "The magnetic order is undecided, since the lowest states are too close to rank with confidence. One of them has opposed spins and no net moment, and the values are for another.", "No state is clearly lower than this one, of those found from 13 collinear starts. The list's distances and energies, per V, are from rougher runs with fewer k-points, on the structure relaxed from parallel spins. With the full k-points, and relaxed only where that promised a gain, the best other state lies 0.3 meV per V lower. That is so slight that parallel spins are shown by convention. In the rougher runs, an opposed order at +1.0 meV per V has a gap in r²SCAN+U+rVV10 that is 0.10 eV wider than parallel spins'. The list leaves out further states, from +0.6 up.", "The electrons with a U may settle in several states, and this is the lowest that a search found in this cell. The orbitals with a U have less symmetry than the starting structure, and the atoms were free to follow."]}}